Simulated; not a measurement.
{"formula": "Mn2Zn", "space_group": "Cmcm", "property": "Bader charges", "method": {"name": "r²SCAN, with Bader's analysis of the density", "program": "our DFT code", "known_error": "In our tests on over 100 crystals, our DFT code's and VASP's mean charges of an element differed by 0.01 e in the median, and by about 0.3 e at most, in perchlorates, where our DFT code's match a calculation with all the electrons."}, "notes": ["Sites are numbered by element in the order of the structure's list, and are given only where an element's atoms differ by 0.05 e or more.", "A Bader charge is not an oxidation state: in a salt it's usually smaller, and in an alloy it also counts how the atoms share the space.", "Our own script averages the atoms' charges, and gives any maximum of the density on a bond between two like atoms of a non-metal or metalloid to those atoms.", "Electrons between the atoms, as in an electride, count as an atom's unless the density has a maximum there.", "The remaining notes are on the crystal's structure and ground state.", "r²SCAN can give a metal moments that are too large, or that the real one lacks, and can choose the wrong order.", "r²SCAN's large moments on Mn made several metals' volumes over 5% too large in our tests."], "caution": "The crystal's structure or ground state is in some doubt; see the notes after the results.", "values": {"mean_charges_e": {"Mn": 0.23, "Zn": -0.46}, "charges_of_unlike_sites_e": {"Mn1": 0.34, "Mn2": 0.12}, "mean_basin_volumes_Å3": {"Mn": 13.7, "Zn": 15.4}}, "structure": {"cell": {"a": 3.071, "b": 12.904, "c": 4.326}, "sites": [["Mn", "4c", 0, 0.0785, 0.25], ["Mn", "4c", 0, 0.7444, 0.25], ["Zn", "4c", 0, 0.4104, 0.25]], "relaxed_in": "r²SCAN", "starting_structure": "a calculated one from the Alexandria database"}, "ground_state": {"method": "r²SCAN", "program": "our DFT code", "energy_above_hull_meV_per_atom": 18, "magnetic_order": "antiferromagnetic"}, "notes_on_the_results": {"notes": ["The remaining notes are on the crystal's structure and ground state.", "The crystal's relaxation moved far from the starting structure.", "The crystal lies 18 meV per atom above another structure of this formula, one from our own calculations in space group I4/mmm."]}, "run_times": {"this_property": ["Our DFT code, r²SCAN single point with Bader charges (12 atoms, 528 k-points, spin-polarised): 13 s on 16 vCPUs (AMD EPYC)."]}}